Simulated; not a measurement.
{"formula": "CuInW2O8", "space_group": "C2/c", "property": "phonon spectrum", "method": {"name": "harmonic phonons by finite displacements in r²SCAN", "program": "The DFT code for the forces and phonopy 4.13 for the interpolation, with our own scripts for the force constants and sums", "known_error": "In our tests of r²SCAN on insulators without moments, the highest optical frequency at Γ, without any longitudinal shift, was typically 1.3% from the measured one (91 crystals) and the entropy at 298 K 1.2% (62), with nine in ten within about 6 and 4%, but one soft polar mode was 30% too low."}, "notes": ["The force constants are from frozen waves at 6 distinct wavevectors, on a superlattice that is at least 9 Å across.", "The LO–TO splitting is from Born charges and ε∞ found by perturbation theory with r²SCAN.", "On a superlattice under 10 Å across the displacements may be off by 5% or more, since it has few of the long waves on which they rest.", "The sums over the modes are given whether or not the crystal survives to each temperature, and leave out anharmonicity and thermal expansion.", "An instability between the calculated wavevectors could be missed, as could a weak one to a uniform strain.", "The Debye temperature is that of a Debye spectrum with the same mean frequency, and can lie far from the usual one, which rests on the sound waves.", "The dispersion's lines are in the reciprocal axes of the conventional cell, and run from Γ up to the wave that doubles the primitive cell. A point with * is interpolated, which is least sure for the lowest branches, and can make a real mode imaginary. At ζ = 0 the longitudinal modes have their shift for that direction. On a superlattice under 10 Å across, a low mode with * can be off by half or more, as one was in our test of HfVGe.", "Wavevectors q are in the reciprocal axes of the conventional cell. After ≡ comes the shortest equivalent one.", "The values leave out spin–orbit coupling.", "The remaining notes are on the crystal's structure and ground state.", "r²SCAN puts Cu's and Ag's filled d levels too high, so such a compound's gap is typically 0.8 to 1.5 eV too narrow, and can close."], "values": {"has_imaginary_modes": false, "highest_frequency_cm-1": 875, "optical_frequencies_at_gamma_cm-1": [66, 74, 87, 91, 106, 107, 114, 118, 119, 126, 142, 144, 146, 154, 156, 165, 175, 182, 186, 193, 195, 222, 237, 239, 248, 250, 253, 268, 274, 275, 294, 300, 300, 314, 335, 337, 348, 353, 357, 368, 392, 393, 412, 427, 429, 453, 456, 472, 488, 499, 499, 524, 534, 569, 600, 643, 657, 662, 671, 675, 692, 736, 745, 758, 822, 825, 825, 845, 866], "frequencies_at_zone_boundary_cm-1": {"q = (1/2, 1/2, 0)": [47, 49, 54, 63, 86, 86, 93, 94, 106, 108, 121, 121, 136, 136, 145, 146, 158, 165, 167, 170, 178, 181, 188, 192, 220, 226, 245, 251, 259, 266, 269, 277, 282, 291, 298, 302, 309, 312, 344, 345, 367, 377, 382, 386, 389, 405, 433, 435, 447, 455, 473, 482, 498, 502, 534, 539, 586, 587, 657, 662, 671, 675, 678, 689, 740, 743, 795, 801, 828, 841, 862, 866], "q = (1, 0, 0) ≡ (0, 1, 0)": [53, 56, 67, 67, 77, 81, 94, 101, 104, 119, 120, 132, 136, 136, 145, 154, 154, 163, 165, 169, 170, 182, 182, 189, 227, 234, 238, 242, 260, 261, 262, 266, 288, 291, 292, 299, 316, 337, 339, 351, 365, 368, 373, 396, 402, 409, 424, 425, 434, 453, 454, 488, 496, 523, 532, 539, 567, 599, 659, 666, 667, 669, 693, 717, 741, 744, 753, 806, 822, 834, 865, 875], "q = (1/2, 1/2, 1/2)": [66, 78, 85, 89, 90, 98, 98, 101, 105, 110, 111, 111, 127, 137, 147, 152, 163, 169, 181, 184, 187, 195, 196, 206, 218, 221, 233, 235, 253, 263, 264, 274, 290, 293, 304, 307, 331, 334, 338, 338, 350, 356, 380, 384, 404, 412, 416, 425, 442, 450, 466, 470, 521, 522, 523, 524, 609, 613, 647, 651, 680, 683, 697, 718, 735, 738, 784, 814, 819, 830, 838, 861], "q = (1, 0, 1/2)": [66, 66, 84, 84, 89, 89, 106, 106, 110, 110, 125, 125, 135, 135, 147, 147, 163, 163, 182, 182, 188, 188, 198, 198, 215, 215, 241, 241, 251, 251, 277, 277, 292, 292, 300, 300, 323, 323, 344, 344, 366, 366, 375, 375, 418, 418, 421, 421, 440, 440, 456, 456, 517, 517, 530, 530, 621, 621, 643, 643, 678, 678, 692, 692, 755, 755, 782, 782, 828, 828, 858, 858], "q = (0, 0, 1/2)": [80, 80, 84, 84, 93, 93, 99, 99, 103, 103, 109, 109, 123, 123, 144, 144, 168, 168, 179, 179, 197, 197, 214, 214, 220, 220, 229, 229, 249, 249, 282, 282, 296, 296, 306, 306, 322, 322, 342, 342, 352, 352, 370, 370, 401, 401, 426, 426, 459, 459, 473, 473, 518, 518, 525, 525, 611, 611, 643, 643, 686, 686, 705, 705, 758, 758, 780, 780, 828, 828, 848, 848]}, "dispersion_cm-1": {"(ζ, 0, 0)": {"ζ = 0": [0, 0, 0, 66, 74, 87, 91, 106, 107, 114, 118, 120, 126, 144, 146, 147, 154, 165, 166, 175, 182, 186, 193, 204, 222, 237, 239, 248, 253, 255, 274, 275, 280, 294, 300, 304, 314, 335, 337, 348, 353, 357, 368, 392, 393, 413, 427, 429, 453, 463, 472, 488, 499, 499, 530, 534, 578, 600, 643, 657, 662, 674, 675, 692, 736, 758, 799, 825, 825, 845, 847, 866], "ζ = 1/2*": [36, 45, 64, 64, 81, 84, 91, 99, 104, 108, 123, 125, 128, 138, 149, 149, 151, 161, 167, 174, 180, 183, 183, 197, 223, 226, 245, 252, 257, 265, 270, 278, 285, 294, 294, 296, 302, 331, 347, 351, 352, 366, 369, 396, 398, 419, 421, 432, 444, 459, 469, 485, 493, 506, 534, 539, 584, 590, 650, 662, 673, 678, 682, 684, 742, 743, 793, 800, 834, 839, 864, 865], "ζ = 1": [53, 56, 67, 67, 77, 81, 94, 101, 104, 119, 120, 132, 136, 136, 145, 154, 154, 163, 165, 169, 170, 182, 182, 189, 227, 234, 238, 242, 260, 261, 262, 266, 288, 291, 292, 299, 316, 337, 339, 351, 365, 368, 373, 396, 402, 409, 424, 425, 434, 453, 454, 488, 496, 523, 532, 539, 567, 599, 659, 666, 667, 669, 693, 717, 741, 744, 753, 806, 822, 834, 865, 875]}, "(0, ζ, 0)": {"ζ = 0": [0, 0, 0, 66, 74, 87, 91, 107, 107, 116, 118, 119, 126, 142, 144, 146, 154, 156, 175, 175, 182, 186, 193, 195, 222, 239, 239, 248, 250, 253, 268, 274, 275, 300, 300, 300, 314, 335, 337, 353, 357, 368, 371, 392, 393, 412, 427, 441, 453, 456, 472, 491, 499, 521, 524, 534, 569, 600, 657, 662, 667, 671, 692, 728, 736, 745, 758, 822, 825, 838, 846, 866], "ζ = 1/2*": [28, 40, 57, 73, 73, 81, 90, 107, 111, 112, 118, 125, 131, 141, 141, 153, 157, 161, 168, 171, 179, 181, 187, 191, 224, 235, 239, 243, 257, 259, 266, 271, 277, 291, 298, 311, 317, 321, 332, 356, 361, 381, 381, 385, 394, 396, 434, 440, 445, 453, 458, 494, 494, 522, 529, 537, 568, 599, 658, 664, 669, 669, 692, 722, 739, 740, 758, 813, 830, 831, 855, 871], "ζ = 1": [53, 56, 67, 67, 77, 81, 94, 101, 104, 119, 120, 132, 136, 136, 145, 154, 154, 163, 165, 169, 170, 182, 182, 189, 227, 234, 238, 242, 260, 261, 262, 266, 288, 291, 292, 299, 316, 337, 339, 351, 365, 368, 373, 396, 402, 409, 424, 425, 434, 453, 454, 488, 496, 523, 532, 539, 567, 599, 659, 666, 667, 669, 693, 717, 741, 744, 753, 806, 822, 834, 865, 875]}, "(0, 0, ζ)": {"ζ = 0": [0, 0, 0, 66, 74, 87, 91, 106, 107, 114, 118, 119, 126, 142, 144, 148, 154, 156, 165, 175, 182, 186, 193, 195, 230, 237, 239, 248, 253, 253, 274, 275, 279, 294, 300, 314, 335, 335, 348, 353, 353, 357, 368, 392, 393, 413, 427, 429, 453, 457, 472, 488, 499, 499, 534, 543, 600, 643, 646, 657, 662, 675, 676, 692, 736, 758, 777, 825, 825, 825, 845, 866], "ζ = 1/4*": [48, 49, 76, 80, 83, 86, 94, 101, 105, 107, 116, 117, 128, 130, 138, 146, 148, 168, 169, 182, 185, 195, 200, 202, 223, 229, 244, 246, 255, 257, 266, 282, 283, 286, 313, 315, 327, 335, 338, 344, 355, 363, 372, 378, 394, 405, 415, 435, 454, 462, 469, 481, 502, 509, 531, 538, 606, 627, 641, 651, 673, 682, 690, 701, 741, 760, 775, 812, 826, 830, 843, 859], "ζ = 1/2": [80, 80, 84, 84, 93, 93, 99, 99, 103, 103, 109, 109, 123, 123, 144, 144, 168, 168, 179, 179, 197, 197, 214, 214, 220, 220, 229, 229, 249, 249, 282, 282, 296, 296, 306, 306, 322, 322, 342, 342, 352, 352, 370, 370, 401, 401, 426, 426, 459, 459, 473, 473, 518, 518, 525, 525, 611, 611, 643, 643, 686, 686, 705, 705, 758, 758, 780, 780, 828, 828, 848, 848]}}, "density_of_states": {"bin_width_cm-1": 50, "percent_of_modes": [1, 9, 12, 11, 7, 8, 7, 7, 6, 5, 5, 1, 3, 6, 3, 3, 4, 2]}, "mean_frequency_cm-1": 366, "mean_frequency_by_element_cm-1": {"Cu": 125, "In": 167, "W": 192, "O": 465}, "debye_temperature_of_the_mean_frequency_K": 702, "widest_gap_cm-1": 24, "branch_groups": [{"branches": 56, "range_cm-1": [0, 543], "kinetic_energy_percent": {"O": 59, "W": 20, "Cu": 11, "In": 11}}, {"branches": 16, "range_cm-1": [567, 875], "kinetic_energy_percent": {"O": 95}}], "zero_point_energy_meV_per_atom": 68.1, "vibrational_free_energy_meV_per_atom": {"50 K": 68, "100 K": 66, "200 K": 56, "298 K": 38, "600 K": -51, "1000 K": -224}, "vibrational_entropy_J_per_K_mol_atoms": {"50 K": 1.6, "100 K": 5.6, "200 K": 13.7, "298 K": 20.5, "600 K": 35.3, "1000 K": 47.3}, "isochoric_heat_capacity_J_per_K_mol_atoms": {"50 K": 3.4, "100 K": 8.4, "200 K": 15.1, "298 K": 18.8, "600 K": 22.9, "1000 K": 24.2}, "isochoric_specific_heat_at_298_K_J_per_g_K": 0.335, "mean_on_site_force_constant_N_per_m": {"Cu": 67, "In": 239, "W": 701, "O": 245}, "rms_displacement_along_one_axis_at_298_K_Å": {"Cu": 0.103, "In": 0.071, "W": 0.064, "O": 0.083}, "rms_displacement_along_one_axis_at_0_K_Å": {"Cu": 0.049, "In": 0.033, "W": 0.028, "O": 0.055}, "rms_displacement_by_axis_at_298_K_Å": {"Cu": {"a": 0.101, "b": 0.118, "c": 0.086}, "In": {"a": 0.066, "b": 0.074, "c": 0.073}, "W": {"a": 0.068, "b": 0.065, "c": 0.058}, "O": {"a": 0.083, "b": 0.085, "c": 0.081}}}, "structure": {"cell": {"a": 9.583, "b": 11.667, "c": 4.97, "beta": 91.46}, "sites": [["Cu", "4e", 0, 0.1554, 0.25], ["In", "4e", 0, 0.6619, 0.25], ["W", "8f", 0.2412, 0.0883, 0.7474], ["O", "8f", 0.1187, 0.1877, 0.5963], ["O", "8f", 0.1292, 0.3178, 0.1024], ["O", "8f", 0.1454, 0.4474, 0.5618], ["O", "8f", 0.1419, 0.0502, 0.0563]], "relaxed_in": "r²SCAN", "starting_structure": "a measured one from the Crystallography Open Database"}, "ground_state": {"method": "r²SCAN", "program": "dft", "energy_above_hull_meV_per_atom": 0, "magnetic_order": "none"}, "notes_on_the_results": {"notes": ["The optical frequencies at Γ are without the shift of the longitudinal modes, which takes none above the highest.", "The zone's boundary is listed only where a wave doubles the cell. The softest mode there has 51% of its kinetic energy on W, 17% on In, 16% on Cu and 16% on O. Cu moves furthest."]}, "run_times": {"this_property": ["r²SCAN single point, 168 runs: from 38 s (24 atoms, 240 k-points) to 9.4 min (48 atoms, 120 k-points) on 16 vCPUs (AMD EPYC), summing to 5.0 h.", "r²SCAN DFPT permittivity and Born charges with their ground state (24 atoms, 80 k-points, further k-points of its own for the field's response): 4.1 min on 16 vCPUs (AMD EPYC).", "phonopy, phonon spectrum and thermal properties from given force constants (24 atoms): 8 s on 4 vCPUs (AMD EPYC).", "phonopy, phonon density of states from given force constants (24 atoms): 4 s on 4 vCPUs (AMD EPYC).", "phonopy, phonon dispersion from given force constants (24 atoms): 2 s on 4 vCPUs (AMD EPYC).", "Together these used 82 vCPU-hours."]}}